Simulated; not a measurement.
{"formula": "Er4Sb3", "space_group": "I-43d", "property": "plasma frequency and Fermi velocity", "method": {"name": "r²SCAN+rVV10", "program": "Our DFT code and BoltzTraP2 26.3.1", "known_error": "In our tests on 28 metals, its plasma frequencies missed the measured ones by 13% in the median and were mostly too high, most of all in the magnets Fe and FeSn, at 1.7 and 2.6 times the measured."}, "notes": ["BoltzTraP2 interpolated the bands from 35 irreducible k-points. The sums over the Fermi surface are at 300 K, without spin–orbit coupling. The plasma frequency is Drude's, unscreened. All electrons are taken to have one mean free path λ, which isn't calculated. Correlations that make electrons heavier are left out.", "The remaining notes are on the crystal's structure and ground state.", "Er is calculated as trivalent, with its 4f electrons held in the core, so their moment and levels are left out. Its PAW file is pslibrary's, regenerated with an added f projector that was set by agreement with VASP.", "The ground state's values with spin–orbit coupling are our DFT code's without it, plus the changes that VASP finds in r²SCAN, since our DFT code can't add it with our PAW files that hold 4f electrons in the core."], "structure": {"cell": {"a": 9.031}, "sites": [["Er", "16c", 0.0727, 0.0727, 0.0727], ["Sb", "12a", 0.375, 0, 0.25]], "relaxed_in": "r²SCAN+rVV10", "starting_structure": "a calculated one from the Materials Project"}, "values": {"plasma_frequency_eV": 2.38, "rms_fermi_velocity_1e5_m_per_s": 2.53, "resistivity_times_mean_free_path_1e-16_ohm_m2": 23.5}, "ground_state": {"method": "r²SCAN+rVV10", "program": "our DFT code", "energy_above_hull_meV_per_atom": 44, "magnetic_order_without_4f_moments": "none"}, "notes_on_the_results": {"notes": ["On their own k-mesh, these sums have 0.89 states per eV and atom at the Fermi level."]}, "run_times": {"this_property": ["Our DFT code, r²SCAN+rVV10 single point with band energies (14 atoms, 5×5×5 k-mesh, bands at 16 k-points): 19 s on 4 vCPUs (AMD EPYC).", "Our DFT code, r²SCAN+rVV10 single point with band energies, 2 runs (14 atoms, 5×5×5 k-mesh): 13 s (bands at 35 k-points) and 47 s (bands at 320 k-points) on 16 vCPUs (AMD EPYC).", "BoltzTraP2, band interpolation and Boltzmann transport, 2 runs (14 atoms, 6 bands): 3 s (16 irreducible k-points) and 4 s (35 irreducible k-points) on 4 vCPUs (Intel Xeon).", "Together these used 18 vCPU-minutes."]}}